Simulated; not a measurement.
{"formula": "Zr3N4", "space_group": "Pnma", "property": "lattice thermal conductivity", "of": {"temperature_K": 300}, "method": {"name": "the phonons' Boltzmann equation with three-phonon, four-phonon and isotope scattering, and wave-like tunnelling between branches, on forces from r²SCAN", "program": "The DFT code, phono3py 4.13 and FourPhonon 1.3, with our own scripts for the force constants", "known_error": "In our test of r²SCAN near 300 K on 44 crystals that are bonded in three dimensions, it lay typically 13% above single crystals' measured values and 50% above polycrystals', and one in ten was off by a factor of 2."}, "notes": ["The conductivity is a mean over directions, for the perfect lattice as it is at 0 K, whether or not that survives to this temperature.", "The force constants were fitted to the forces in 50 randomly displaced supercells, with Born charges found by perturbation theory with r²SCAN.", "The strongest bonds set the cubic forces' share, which says little of a loosely held atom.", "The carriers' medians are weighted by the heat that each mode carries, and that of the free path needn't be the product of the other two. These medians follow whichever modes still carry the heat, so more scattering can raise them.", "The carriers' speed along a direction is only its part that way, and the figures that name no direction are of the mean.", "Branches are counted from the lowest at each wavevector.", "The phonons' mesh has 195 wavevectors, and a listed mode's share of the heat is that of all its equivalent wavevectors together. The modes nearest Γ also stand for the longer waves that the mesh misses, so their shares, and those of the lowest frequencies, depend on the mesh.", "Tunnelling between branches is in the conductivity, and is left out of the shares of the heat and of the medians. Tunnelling isn't calculated again for any figure in grains, with one isotope or without four-phonon scattering.", "The grains' walls are taken to scatter every phonon.", "Wavevectors q are in the reciprocal axes of the conventional cell.", "The remaining notes are on the crystal's structure and ground state.", "The gap in r²SCAN is typically 20 to 30% too narrow, by our tests."], "structure": {"cell": {"a": 9.797, "b": 3.282, "c": 10.817}, "sites": [["Zr", "4c", 0.0691, 0.25, 0.1249], ["Zr", "4c", 0.1069, 0.25, 0.5935], ["Zr", "4c", 0.2308, 0.25, 0.8529], ["N", "4c", 0.006, 0.25, 0.7745], ["N", "4c", 0.2624, 0.25, 0.2151], ["N", "4c", 0.3567, 0.25, 0.4819], ["N", "4c", 0.397, 0.25, 0.9723]], "relaxed_in": "r²SCAN", "starting_structure": "a calculated one from the Materials Project"}, "values": {"conductivity_W_per_m_K": 5.0, "conductivity_by_axis_W_per_m_K": {"a": 3.0, "b": 8.0, "c": 4.0}, "isotopically_pure_conductivity_W_per_m_K": 5.1, "conductivity_in_100_nm_grains_W_per_m_K": 4.0, "lattice_thermal_diffusivity_mm2_per_s": 2.0, "isochoric_heat_capacity_MJ_per_m3_K": 2.52, "heat_carriers": {"median_free_path_nm": 11, "median_speed_km_per_s": 2.9, "median_lifetime_ps": 3.8, "percent_of_heat_capacity_that_carries_half_the_heat": 1.8}, "heat_carriers_along_the_best_direction": {"median_speed_km_per_s": 2.4, "median_lifetime_ps": 3.2, "percent_of_heat_capacity_that_carries_half_the_heat": 2.9}, "heat_carriers_along_the_worst_direction": {"median_speed_km_per_s": 2.4, "median_lifetime_ps": 9.8, "percent_of_heat_capacity_that_carries_half_the_heat": 0.19}, "frequency_below_which_heat_is_carried_cm-1": {"50%": 99, "90%": 250}, "percent_of_heat_by_frequency_cm-1": {"0 to 50": 20, "50 to 100": 30, "100 to 150": 19, "150 to 200": 15, "200 to 250": 6, "250 to 300": 3, "300 to 350": 2, "over 350": 5}, "percent_of_heat_by_branch": {"1": 13, "2": 14, "3": 11, "4": 3, "5": 2, "6": 4, "7 to 84": 52}, "modes_that_carry_the_most_heat": [{"branch": 7, "at": "q = (0, 0, 1/3)", "equivalent_wavevectors": 2, "frequency_cm-1": 89, "speed_km_per_s": 7.6, "lifetime_ps": 13, "percent_of_heat": 5.0}, {"branch": 3, "at": "q = (0, 1/13, 0)", "equivalent_wavevectors": 2, "frequency_cm-1": 62, "speed_km_per_s": 7.7, "lifetime_ps": 17, "percent_of_heat": 4.7}, {"branch": 2, "at": "q = (0, 1/13, 1/3)", "equivalent_wavevectors": 4, "frequency_cm-1": 58, "speed_km_per_s": 4.2, "lifetime_ps": 17, "percent_of_heat": 3.0}, {"branch": 1, "at": "q = (1/5, 0, 0)", "equivalent_wavevectors": 2, "frequency_cm-1": 27, "speed_km_per_s": 3.9, "lifetime_ps": 45, "percent_of_heat": 2.6}, {"branch": 3, "at": "q = (1/5, 0, 0)", "equivalent_wavevectors": 2, "frequency_cm-1": 41, "speed_km_per_s": 5.8, "lifetime_ps": 20, "percent_of_heat": 2.5}, {"branch": 2, "at": "q = (0, 1/13, 0)", "equivalent_wavevectors": 2, "frequency_cm-1": 34, "speed_km_per_s": 4.3, "lifetime_ps": 25, "percent_of_heat": 2.2}, {"branch": 2, "at": "q = (1/5, 1/13, 0)", "equivalent_wavevectors": 4, "frequency_cm-1": 38, "speed_km_per_s": 3.5, "lifetime_ps": 19, "percent_of_heat": 1.8}, {"branch": 2, "at": "q = (0, 0, 1/3)", "equivalent_wavevectors": 2, "frequency_cm-1": 40, "speed_km_per_s": 3.5, "lifetime_ps": 20, "percent_of_heat": 1.7}], "heat_capacity_weighted_anharmonic_linewidth_percent_of_frequency": 2.3, "cubic_forces_at_classical_thermal_displacements_percent_of_harmonic": 13, "four_phonon_percent_of_heat_carrying_phonons_scattering": 8, "tunnelling_percent_of_conductivity": 13}, "ground_state": {"method": "r²SCAN", "program": "dft", "energy_above_hull_meV_per_atom": 0, "magnetic_order": "none"}, "notes_on_the_results": {"notes": ["The conductivity would be 8% higher without four-phonon scattering, and 1% lower in the relaxation-time approximation.", "Our own correction for the longest sound waves, which phono3py's mesh samples poorly, gives 12% of the conductivity.", "A separate calculation of its harmonic spectrum, by frozen waves, found no imaginary mode at its own wavevectors."]}, "run_times": {"this_property": ["Drawing of randomly displaced supercells: 2 s on 4 vCPUs (AMD EPYC).", "r²SCAN single point, 54 runs: from 14 s (84 atoms, 2×2×2 k-mesh) to 95 s (140 atoms, 2×2×2 k-mesh) on 16 vCPUs, summing to 33 min.", "r²SCAN DFPT permittivity and Born charges with their ground state (28 atoms, 84 k-points, further k-points of its own for the field's response): 59 s on 16 vCPUs (AMD EPYC).", "phono3py and FourPhonon, phonon Boltzmann transport with three-phonon scattering and randomly sampled four-phonon processes, after a fit of force constants to given forces (28 atoms, 195 three-phonon q-points): 6.9 min on 16 vCPUs (AMD EPYC).", "Together these used 11 vCPU-hours."]}}